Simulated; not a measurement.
{"formula": "Tl3Ca2UTe6", "space_group": "C2/m", "property": "Bader charges", "method": {"name": "r²SCAN+rVV10, with Bader's analysis of the density", "program": "our DFT code", "known_error": "In our tests on over 100 crystals, our DFT code's and VASP's mean charges of an element differed by 0.01 e in the median, and by about 0.3 e at most, in perchlorates, where our DFT code's match a calculation with all the electrons."}, "notes": ["A Bader charge is not an oxidation state: in a salt it's usually smaller, and in an alloy it also counts how the atoms share the space.", "Our own script averages the atoms' charges, and gives any maximum of the density on a bond between two like atoms of a non-metal or metalloid to those atoms.", "The values leave out spin–orbit coupling.", "The remaining notes are on the crystal's structure and ground state.", "A partly filled 5f shell has several states in r²SCAN, and a calculation can end in one that is up to 0.1 eV per atom above the lowest, with another gap and another ranking of the magnetic orders.", "The ground state's moments on uranium are the spins alone, without the orbital moments that spin–orbit coupling brings. The real moments on uranium, and their order, may be quite different, or they may vanish.", "With moments on an open 5f shell, the gap in r²SCAN+rVV10 was typically one to two thirds of HSE06's in our tests, both without spin–orbit coupling, which may narrow them.", "r²SCAN+rVV10 can choose the wrong magnetic order, or give one to a crystal that really has none."], "caution": "The crystal's structure or ground state is in some doubt; see the notes after the results.", "structure": {"cell": {"a": 7.75, "b": 13.37, "c": 8.407, "beta": 107.67}, "sites": [["Tl", "2a", 0, 0, 0], ["Tl", "4g", 0, 0.3296, 0], ["Ca", "4h", 0, 0.1656, 0.5], ["U", "2d", 0, 0.5, 0.5], ["Te", "4i", 0.2588, 0, 0.7235], ["Te", "8j", 0.2303, 0.3418, 0.7163]], "relaxed_in": "r²SCAN+rVV10", "starting_structure": "a calculated one from the Alexandria database"}, "values": {"mean_charges_e": {"Tl": 0.49, "Ca": 1.46, "U": 1.75, "Te": -1.02}, "mean_basin_volumes_Å3": {"Tl": 32.0, "Ca": 14.9, "U": 22.1, "Te": 44.5}}, "ground_state": {"method": "r²SCAN+rVV10", "program": "our DFT code", "energy_above_hull_meV_per_atom": 8, "magnetic_order": "antiferromagnetic"}, "notes_on_the_results": {"notes": ["The remaining notes are on the crystal's structure and ground state.", "The ground state's band edges weren't searched for again with spin–orbit coupling, so its gap with that may be too wide."]}, "run_times": {"this_property": ["Our DFT code, r²SCAN+rVV10 single point with Bader charges (24 atoms, 120 k-points, spin-polarised): 12 min on 16 vCPUs (Intel Xeon)."]}}